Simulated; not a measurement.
{"formula": "Tl3BiNp2S6", "space_group": "C2/m", "property": "relaxed structure and formation energy", "method": {"name": "r²SCAN+rVV10", "program": "dft", "known_error": "On compounds of Pa to Cm in our tests, with or without rVV10, it missed over 50 measured formation enthalpies by 0.07 to 0.08 eV per atom and 147 volumes by 2.2% on average."}, "notes": ["A learned potential took the relaxation's first steps, and DFT finished it. No distortion of lower symmetry was looked for, except any that an order of spins or orbitals brings, so the crystal may be unstable against one.", "The values with spin–orbit coupling rest on a further run, with no atom moved and the spins started along c. All the others leave it out. With Pa to Cm we haven't tested the coupling's effect on the formation energy against measurement, and it can differ much between functionals and between programs.", "The hull is built from a list of measured and predicted phases of these elements, in the same method. Most of those were relaxed by a learned potential and then loosely by DFT, which in a few left the potential's cell as it was.", "In our tests the cohesive energies of Th to Cm missed by up to 1 eV per atom.", "Without spin–orbit coupling, which lowers free atoms of Tl, Pb, Bi and Po, the cohesive energy is too high.", "A label such as Tl1 counts that element's sites, in the structure's order.", "Our list of phases has no other structure of this formula, so none was compared.", "A partly filled 5f shell has several states in r²SCAN, and a calculation can end in one that is up to 0.1 eV per atom above the lowest, with another gap and another ranking of the magnetic orders.", "The moments on neptunium are the spins alone, without the orbital moment, which opposes the spin and is usually as large or larger. The real moments on neptunium, and their order, may be quite different, or they may vanish.", "Neptunium has no stable isotope, so this crystal is radioactive.", "Its two gaps alone don't show whether spin–orbit coupling has inverted the bands.", "With spin–orbit coupling a gap in r²SCAN+rVV10 is usually too narrow, unless the bands are inverted, so it needn't be nearer the real one than the gap without.", "r²SCAN+rVV10 can choose the wrong magnetic order, or give one to a crystal that really has none."], "structure": {"cell": {"a": 7.108, "b": 12.367, "c": 7.778, "beta": 107.93}, "sites": [["Tl", "2a", 0, 0, 0], ["Tl", "4g", 0, 0.3329, 0], ["Bi", "2d", 0, 0.5, 0.5], ["Np", "4h", 0, 0.1658, 0.5], ["S", "4i", 0.2333, 0, 0.7066], ["S", "8j", 0.2363, 0.332, 0.7065]], "relaxed_in": "r²SCAN+rVV10", "before_relaxation": {"source": "a calculated one from the Alexandria database", "space_group": "C2/m", "cell": {"a": 7.086, "b": 12.265, "c": 7.877, "beta": 107.38}, "sites": [["Tl", "2a", 0, 0, 0], ["Tl", "4g", 0, 0.3343, 0], ["Bi", "2d", 0, 0.5, 0.5], ["Np", "4h", 0, 0.1668, 0.5], ["S", "4i", 0.22, 0, 0.6978], ["S", "8j", 0.2392, 0.3272, 0.6995]]}}, "values": {"formation_energy_eV_per_atom": -1.157, "energy_above_hull_meV_per_atom": 24, "cohesive_energy_eV_per_atom": 4.32, "band_gap_eV": 0.47, "gap_is_direct": true, "least_direct_gap_eV": 0.47, "density_g_per_cm3": 7.6, "volume_Å3_per_atom": 27.11, "magnetic_order": "antiferromagnetic", "kind_of_order_is_decided_in_this_method": true, "net_moment_μB_per_formula_unit": 0.0, "formation_energy_with_spin_orbit_eV_per_atom": -1.059, "band_gap_with_spin_orbit_eV": 0.07, "dimensions_of_bonding": 3, "is_polar": false, "nearest_neighbours_Å": {"Np–S": 2.81, "Bi–S": 2.84, "Tl–S": 3.2}, "neighbours": {"Tl1": "6 S (2 at 3.21 and 4 at 3.23 Å) [TlS₆ octahedron, angles 79 to 101°]", "Tl2": "6 S (2 at 3.20, 2 at 3.22 and 2 at 3.23 Å) [TlS₆ octahedron, angles 79 to 101°]", "Bi": "6 S at 2.84 Å [BiS₆ octahedron, angles 86 to 94°]", "Np": "6 S (2 at 2.81 and 4 at 2.82 Å) [NpS₆ octahedron, angles 86 to 94°]", "S1": "2 Np at 2.81 Å, 1 Bi at 2.84 Å and 3 Tl (1 at 3.21 and 2 at 3.23 Å)", "S2": "2 Np at 2.82 Å, 1 Bi at 2.84 Å and 3 Tl (1 at 3.20, 1 at 3.22 and 1 at 3.23 Å)"}, "lowest_mixture_of_other_formulas": [{"formula": "Tl4NpS4", "space_group": "C2/m", "share_of_atoms": 0.441, "formation_energy_eV_per_atom": -0.96, "structure_is_from": "Alexandria"}, {"formula": "Np3S5", "space_group": "Pnma", "share_of_atoms": 0.314, "formation_energy_eV_per_atom": -2.07, "structure_is_from": "the Materials Project"}, {"formula": "TlBiS2", "space_group": "R-3m", "share_of_atoms": 0.216, "formation_energy_eV_per_atom": -0.502, "structure_is_from": "the Materials Project"}, {"formula": "Bi", "share_of_atoms": 0.029}], "energy_above_that_mixture_meV_per_atom": 24}, "notes_on_the_results": {"notes": ["Through its 6 S, each Tl shares edges with 6 Tl, 2 Bi and 4 Np, and corners with 2 Bi and 4 Np. Through its 6 S, Bi shares edges with 6 Tl and 6 Np, and corners with 6 Tl. Through its 6 S, Np shares edges with 6 Tl, 3 Bi and 3 Np, and corners with 6 Tl.", "The formation energy is relative to hcp Tl, rhombohedral Bi, α-Np and orthorhombic S₈.", "Its gap is called direct or indirect in the zone of the magnetic cell, which is twice as large as the crystal's primitive cell and folds its bands. r²SCAN puts the filled 5f levels of neptunium too high and the empty ones too low, so the real gap may be much wider than r²SCAN's.", "A run with spin–orbit coupling can settle in several states, so it was started both afresh and from the saved density of a run without the coupling. The start from the density gives the values with the coupling, since it ended 141 meV per Np atom below the fresh start, which had no gap, or one under 0.05 eV. These starts can't rule out a still lower state. Each run that read the density was on the DFT code, and its time includes a repeat of the run that saved it."]}, "run_times": {"relaxation_and_ground_state": ["The learned potential PET-OMat, first guess at the structure, which DFT may not use (12 atoms): 10 s on 4 vCPUs (Intel Xeon).", "r²SCAN+rVV10 single point, 5 runs (12 atoms, spin-polarised): from 2.2 min (36 k-points, light settings) to 5.2 min (30 k-points) on 4 vCPUs (Intel Xeon), summing to 19 min.", "r²SCAN+rVV10 single point, 10 runs (spin-polarised): from 28 s (24 atoms, 18 k-points, light settings) to 4.8 min (24 atoms, 64 k-points) on 16 vCPUs, summing to 14 min.", "r²SCAN+rVV10 relaxation, 5 runs (spin-polarised): from 2.0 min (24 atoms, 30 k-points, 5 steps) to 7.2 min (12 atoms, 4×4×4 k-mesh, 8 steps) on 16 vCPUs, summing to 16 min.", "r²SCAN+rVV10 relaxation, 2 runs (24 atoms, spin-polarised): 4.9 min (30 k-points, 4 steps) and 6.5 min (64 k-points, 2 steps) on 32 vCPUs (Intel Xeon).", "r²SCAN+rVV10 single point with band energies, 3 runs (24 atoms, spin-polarised): from 42 s (24 k-points, bands at 10 k-points) to 2.9 min (80 k-points, bands at 78 k-points) on 16 vCPUs (Intel Xeon), summing to 5.8 min.", "r²SCAN+rVV10+SOC single point with band energies, 3 runs (24 atoms, 24 k-points): from 8.7 min (bands at 10 k-points) to 94 min (with a search for the band edges over many further k-points) on 16 vCPUs (Intel Xeon), summing to 2.2 h.", "Together these used 51 vCPU-hours."]}}